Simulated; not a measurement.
{"material": "amorphous SiO₂/largely crystalline HfO₂ with an oxide layer of 75% Pr and 25% Ba", "family": "dipole layers between amorphous silica and largely crystalline hafnia", "design": {"dopant": "Ba", "codopant": "Pr", "share": 75}, "added_cations_1e14_per_cm2": {"Ba": 1.81, "Pr": 5.44}, "method": "Learned potentials made this structure. NEP89 quenched the two films, and PET-MAD relaxed them, and then, with every mass set to 25 u, melted the middle of the stack at 5000 K, held it at 3200 K for 4.5 ps, cooled it to 1400 K in 9 ps and then to 100 K, and relaxed it. r²SCAN in our DFT code at 500 eV (PAW, Γ point, dipole correction) then relaxed it for up to 12 steps, towards 0.12 eV/Å. Atoms tagged 0 stayed where the potentials put them, and those tagged 2 moved as one body. The undoped stacks' and crystalline oxides' values were calculated beforehand in our DFT code, with the same PAW files. A threshold shift is the vacuum step of a blank, which is the same stack with a layer of HfO₂, less this stack's. The learned potential is poor for open 4f shells, so it melted La in place of Pr, and only the DFT relaxation tells the two apart. There Pr is trivalent, with its 4f electrons held in the core, so their levels are left out of the gap.", "check_against_measurements": "This method missed its check: for six elements, differences between mean shifts were 0.32 V off, where 0.25 was allowed and predicting no change gives 0.44. That supports a large change's direction, and not its size. The other quantities are unchecked. No measured shift was compared for Ba. No measured shift was compared for Pr.", "limits": "There is no silicon channel, gate metal or fixed charge, and the layer was put at the interface by hand. The potentials have no explicit long-range electrostatics. PET-MAD's energies favour large dipoles more than r²SCAN's do, so it probably exaggerates differences between layers. The slab's free faces can set its gap. The melt's height is fixed by an assumed volume for each oxide, which the added thickness mostly repeats.", "note": "This is one small glass. Its step scatters from glass to glass by 0.6 to 1.2 V, depending on the layer, so only the mean of many is a prediction. A state's shares are as our DFT code divides it among the atoms, and another division would give other shares.", "caution": "Some of these results are doubtful; see the notes after them.", "zero_of_the_shifts": "The blank only adds HfO₂ to HfO₂, which should shift nothing, yet its vacuum step lies 0.26 ± 0.05 V from that of the stack with no layer, for an unknown cause. So the zero of these shifts is unsure by about that much, and those from the blank were mostly more negative than the measured ones.", "threshold_shift_of_all_cells_V": {"mean": -0.905, "standard_error": 0.081, "cells": 128, "mean_from_the_stack_with_no_layer": -0.641}, "r2SCAN": {"vacuum_step_hafnia_less_silica_eV": 0.421, "slab_gap_eV": 3.831, "highest_filled_state_shares": {"Si": 0.0, "O": 0.96, "Hf": 0.04, "Ba": 0.0, "Pr": 0.0}, "lowest_empty_state_shares": {"Si": 0.24, "O": 0.63, "Hf": 0.01, "Ba": 0.02, "Pr": 0.1}, "threshold_shift_V": -1.949, "largest_force_left_eV_per_angstrom": 0.06, "dopants": {"Ba": {"effective_coordination_number": 4.94, "oxygen_bond_angstrom": 2.724, "share_of_its_oxygens_on_Si": 0.27, "share_of_its_oxygens_on_Hf": 0.73}, "Pr": {"effective_coordination_number": 5.39, "oxygen_bond_angstrom": 2.403, "share_of_its_oxygens_on_Si": 0.5, "share_of_its_oxygens_on_Hf": 0.46}}, "Si_O_Si_bridges": 43, "oxygens_on_one_Si": 10, "O_O_bonds": 0}, "structure_from_the_learned_potentials": {"cell_angstrom": [10.5, 10.5, 29.0], "elements": "Si O O O O O O O O O Si O Si O O Si Si Si O O O O Si O O O O O Si O O Si O O O Si Si O O O O O O O O Si O Si O O Si Si Si O Si Si Si Si O O Si O O Si O O O Si O O Si O O O Hf Hf Hf O O Hf Hf O O O O Hf O O O Hf O O Hf O O O Hf O O Hf Hf Hf O Hf O O O O Hf O Hf O O O Hf Hf O O O O Hf O Hf O Hf O O O O Hf O O O O O O O Hf O O O O Hf Hf O Ba O O O Pr O O Pr Pr Pr Pr O Ba O O Pr O O", "tags": "1011111110001011000010010010010011111100010010001011111110001100110001112112111111112222111212121212212112212222211121222121221212221121112112221111111111111111111", "positions_angstrom": [[8.706, 4.328, 13.103], [1.604, 3.578, 8.45], [8.908, 1.614, 9.639], [0.335, 3.02, 10.746], [8.406, 5.71, 12.231], [8.065, 9.709, 9.682], [7.314, 0.105, 12.22], [5.321, 4.353, 10.186], [5.548, 9.853, 10.551], [5.848, 6.997, 8.813], [1.526, 3.075, 6.917], [8.261, 9.441, 5.186], [9.465, 2.183, 11.066], [1.726, 1.472, 6.852], [10.012, 7.494, 11.285], [0.914, 6.883, 10.782], [8.939, 3.014, 5.832], [4.393, 4.19, 6.859], [9.164, 0.213, 7.309], [5.529, 4.785, 5.801], [4.47, 1.687, 9.914], [5.599, 0.946, 6.015], [9.341, 0.075, 5.691], [1.232, 9.778, 13.082], [7.541, 5.536, 7.37], [2.897, 3.779, 6.254], [4.532, 2.748, 12.342], [0.413, 10.182, 5.43], [8.28, 0.438, 8.629], [1.866, 6.713, 12.065], [4.138, 5.215, 8.092], [7.196, 8.347, 5.818], [0.76, 5.426, 10.104], [7.371, 8.047, 11.528], [0.67, 10.195, 10.285], [0.952, 0.256, 11.834], [1.681, 9.369, 9.315], [1.194, 3.95, 17.977], [1.435, 9.415, 7.67], [3.192, 10.084, 5.781], [8.231, 4.339, 5.129], [10.017, 1.042, 12.109], [5.116, 2.912, 7.555], [6.744, 0.899, 8.344], [8.314, 6.572, 9.599], [7.1, 5.345, 5.811], [7.702, 2.66, 6.856], [7.386, 6.855, 8.314], [3.092, 9.896, 9.983], [7.171, 6.848, 5.13], [1.376, 3.957, 9.956], [4.86, 5.78, 9.437], [4.383, 3.111, 10.786], [8.514, 3.156, 11.943], [4.494, 0.098, 9.542], [8.504, 6.929, 11.18], [7.117, 9.567, 11.009], [1.708, 10.411, 6.413], [7.702, 8.119, 7.348], [9.097, 1.572, 5.04], [7.252, 10.459, 13.911], [3.873, 5.416, 12.961], [4.488, 10.1, 8.01], [6.295, 1.896, 7.153], [1.536, 7.807, 9.623], [2.192, 1.295, 11.933], [5.653, 8.899, 5.836], [4.717, 10.113, 6.401], [10.487, 3.394, 6.343], [2.834, 3.774, 10.658], [3.517, 6.724, 12.108], [3.991, 6.575, 10.533], [4.622, 5.929, 23.959], [1.068, 9.346, 20.254], [5.072, 5.911, 18.243], [6.061, 9.432, 22.433], [10.391, 2.39, 18.541], [3.628, 5.914, 19.983], [3.739, 4.419, 18.005], [7.375, 0.618, 19.803], [2.511, 7.602, 19.832], [3.622, 9.37, 20.154], [3.514, 0.159, 17.958], [6.251, 5.986, 20.218], [2.181, 5.931, 23.908], [0.811, 2.432, 22.428], [9.873, 9.431, 23.959], [4.946, 0.682, 22.142], [3.794, 7.71, 18.134], [0.416, 4.088, 15.772], [8.779, 6.029, 20.139], [10.195, 7.682, 22.145], [4.955, 9.376, 18.611], [4.948, 7.68, 22.146], [6.61, 4.508, 18.027], [10.197, 4.182, 22.143], [10.374, 9.231, 18.472], [2.181, 2.432, 23.901], [10.216, 4.192, 13.767], [8.727, 4.18, 23.536], [6.064, 2.431, 22.438], [7.485, 4.355, 19.831], [9.873, 5.931, 23.959], [7.667, 7.724, 19.797], [1.13, 7.56, 18.306], [4.947, 4.18, 22.145], [2.222, 0.679, 21.946], [1.076, 5.811, 20.207], [0.812, 5.932, 22.433], [2.181, 9.435, 23.906], [3.475, 4.179, 23.534], [7.432, 2.434, 23.915], [7.475, 4.177, 21.952], [6.243, 9.394, 20.307], [2.542, 4.183, 19.704], [10.208, 5.877, 18.655], [7.474, 0.686, 21.952], [0.907, 2.47, 20.305], [7.474, 7.681, 21.951], [4.622, 9.43, 23.957], [3.475, 0.679, 23.531], [9.081, 7.562, 18.255], [6.061, 5.93, 22.435], [9.853, 2.498, 16.459], [3.476, 7.68, 23.535], [7.431, 9.434, 23.906], [8.766, 9.531, 19.755], [2.225, 4.183, 21.947], [0.925, 0.626, 18.343], [8.726, 7.68, 23.535], [9.875, 2.43, 23.956], [10.195, 0.68, 22.141], [6.374, 7.789, 18.221], [1.673, 2.097, 15.009], [4.622, 2.428, 23.96], [3.348, 2.331, 19.553], [8.66, 1.429, 18.559], [2.429, 0.55, 19.772], [7.432, 5.932, 23.908], [7.925, 1.262, 14.65], [9.212, 4.028, 18.835], [2.224, 7.681, 21.951], [0.812, 9.431, 22.432], [8.727, 0.681, 23.536], [5.113, 6.172, 16.189], [2.538, 7.185, 15.879], [3.982, 8.085, 12.809], [6.254, 0.423, 18.125], [6.641, 2.489, 20.286], [2.189, 3.423, 13.139], [7.657, 4.37, 14.322], [10.122, 5.707, 16.549], [5.349, 4.627, 14.556], [7.292, 2.284, 16.661], [10.254, 0.408, 14.881], [3.324, 2.316, 16.928], [2.236, 4.685, 15.237], [7.992, 7.387, 15.924], [5.186, 2.732, 15.797], [5.676, 10.312, 14.258], [3.945, 10.339, 12.824], [8.265, 9.278, 14.324], [10.244, 9.411, 16.507]]}, "structure_after_r2SCAN": {"cell_angstrom": [10.5, 10.5, 29.0], "elements": "Si O O O O O O O O O Si O Si O O Si Si Si O O O O Si O O O O O Si O O Si O O O Si Si O O O O O O O O Si O Si O O Si Si Si O Si Si Si Si O O Si O O Si O O O Si O O Si O O O Hf Hf Hf O O Hf Hf O O O O Hf O O O Hf O O Hf O O O Hf O O Hf Hf Hf O Hf O O O O Hf O Hf O O O Hf Hf O O O O Hf O Hf O Hf O O O O Hf O O O O O O O Hf O O O O Hf Hf O Ba O O O Pr O O Pr Pr Pr Pr O Ba O O Pr O O", "tags": "1011111110001011000010010010010011111100010010001011111110001100110001112112111111112222111212121212212112212222211121222121221212221121112112221111111111111111111", "positions_angstrom": [[8.716, 4.264, 12.981], [1.604, 3.578, 8.45], [8.939, 1.599, 9.594], [0.34, 3.015, 10.729], [8.407, 5.683, 12.169], [8.038, 9.664, 9.61], [7.373, 0.102, 12.066], [5.328, 4.353, 10.163], [5.503, 9.83, 10.532], [5.848, 6.997, 8.813], [1.526, 3.075, 6.917], [8.261, 9.441, 5.186], [9.466, 2.164, 11.024], [1.726, 1.472, 6.852], [9.976, 7.521, 11.265], [0.869, 6.887, 10.765], [8.939, 3.014, 5.832], [4.393, 4.19, 6.859], [9.164, 0.213, 7.309], [5.529, 4.785, 5.801], [4.446, 1.688, 9.856], [5.599, 0.946, 6.015], [9.341, 0.075, 5.691], [1.261, 9.724, 12.939], [7.541, 5.536, 7.37], [2.897, 3.779, 6.254], [4.528, 2.737, 12.28], [0.413, 10.182, 5.43], [8.28, 0.438, 8.629], [1.823, 6.712, 12.038], [4.138, 5.215, 8.092], [7.196, 8.347, 5.818], [0.714, 5.424, 10.09], [7.299, 7.998, 11.441], [0.619, 10.185, 10.204], [0.959, 0.241, 11.734], [1.659, 9.344, 9.296], [1.174, 3.644, 17.622], [1.435, 9.415, 7.67], [3.192, 10.084, 5.781], [8.231, 4.339, 5.129], [10.041, 1.036, 12.063], [5.116, 2.912, 7.555], [6.744, 0.899, 8.344], [8.337, 6.548, 9.566], [7.1, 5.345, 5.811], [7.702, 2.66, 6.856], [7.386, 6.855, 8.314], [3.067, 9.861, 9.959], [7.171, 6.848, 5.13], [1.359, 3.971, 9.942], [4.856, 5.784, 9.433], [4.374, 3.107, 10.733], [8.446, 3.126, 11.81], [4.458, 0.09, 9.538], [8.483, 6.922, 11.148], [7.082, 9.526, 10.927], [1.708, 10.411, 6.413], [7.702, 8.119, 7.348], [9.097, 1.572, 5.04], [7.263, 10.346, 13.732], [3.783, 5.34, 12.873], [4.488, 10.1, 8.01], [6.295, 1.896, 7.153], [1.503, 7.783, 9.593], [2.213, 1.251, 11.764], [5.653, 8.899, 5.836], [4.717, 10.113, 6.401], [10.487, 3.394, 6.343], [2.836, 3.791, 10.598], [3.474, 6.683, 12.072], [3.964, 6.582, 10.5], [4.576, 5.642, 23.568], [1.034, 9.07, 19.867], [5.032, 5.651, 17.879], [6.015, 9.145, 22.042], [10.354, 2.089, 18.204], [3.591, 5.653, 19.637], [3.712, 4.155, 17.678], [7.324, 0.326, 19.431], [2.48, 7.331, 19.46], [3.59, 9.106, 19.762], [3.463, -0.123, 17.551], [6.203, 5.707, 19.82], [2.134, 5.644, 23.517], [0.764, 2.144, 22.036], [9.827, 9.144, 23.568], [4.9, 0.395, 21.75], [3.752, 7.432, 17.767], [0.418, 3.841, 15.579], [8.726, 5.751, 19.782], [10.149, 7.394, 21.754], [4.913, 9.11, 18.208], [4.901, 7.393, 21.755], [6.589, 4.238, 17.637], [10.15, 3.895, 21.752], [10.335, 8.936, 18.112], [2.134, 2.144, 23.51], [10.249, 4.076, 13.532], [8.681, 3.892, 23.145], [6.018, 2.144, 22.047], [7.445, 4.085, 19.461], [9.827, 5.643, 23.568], [7.61, 7.455, 19.415], [1.084, 7.264, 17.956], [4.9, 3.892, 21.754], [2.176, 0.391, 21.555], [1.039, 5.513, 19.836], [0.766, 5.644, 22.042], [2.134, 9.147, 23.515], [3.428, 3.891, 23.142], [7.385, 2.146, 23.524], [7.428, 3.889, 21.561], [6.186, 9.111, 19.911], [2.514, 3.916, 19.358], [10.148, 5.614, 18.323], [7.428, 0.399, 21.561], [0.875, 2.179, 19.934], [7.427, 7.393, 21.56], [4.575, 9.143, 23.566], [3.428, 0.392, 23.14], [9.032, 7.285, 17.906], [6.015, 5.642, 22.044], [9.82, 2.234, 16.138], [3.429, 7.392, 23.144], [7.385, 9.147, 23.515], [8.711, 9.246, 19.383], [2.178, 3.895, 21.556], [0.887, 0.345, 17.951], [8.68, 7.393, 23.144], [9.829, 2.142, 23.565], [10.149, 0.393, 21.75], [6.34, 7.532, 17.823], [1.68, 1.864, 14.76], [4.576, 2.141, 23.569], [3.309, 2.047, 19.185], [8.645, 1.116, 18.222], [2.389, 0.265, 19.384], [7.385, 5.645, 23.517], [7.933, 1.134, 14.463], [9.166, 3.735, 18.468], [2.178, 7.393, 21.56], [0.765, 9.144, 22.04], [8.681, 0.393, 23.145], [5.076, 5.938, 15.85], [2.507, 6.957, 15.524], [3.944, 8.018, 12.803], [6.216, 0.168, 17.738], [6.604, 2.212, 19.878], [2.135, 3.338, 12.982], [7.689, 4.283, 14.21], [10.078, 5.461, 16.238], [5.365, 4.355, 14.275], [7.238, 2.096, 16.458], [10.209, 0.242, 14.702], [3.287, 2.077, 16.627], [2.229, 4.446, 15.036], [7.964, 7.134, 15.563], [5.149, 2.466, 15.463], [5.699, 10.156, 14.063], [3.844, 10.262, 12.81], [8.279, 9.15, 14.07], [10.272, 9.062, 16.156]]}, "notes_on_the_results": {"known_limit": "Where our DFT code holds a lanthanide's 4f shell in the core, it uses pslibrary's PAW files with an added f projector. That projector was set by agreement with VASP, so a repeat in VASP isn't wholly independent. "}, "run_times": ["melt and quench of 2 cells with the learned potential PET-MAD, 64 runs (163 atoms): 4,009 to 5,451 s each on 4 vCPUs (AMD EPYC).", "r²SCAN relaxation in our DFT code, 128 runs (163 atoms): 138 to 1,197 s each on 16 vCPUs (AMD EPYC, Intel Xeon).", "HSE06 single point in our DFT code, 4 runs (163 atoms): 580 to 788 s each on 16 vCPUs (AMD EPYC)."]}